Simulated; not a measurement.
{"formula": "Sc2CuAg", "space_group": "P4/mmm", "property": "relaxed structure and formation energy", "method": {"name": "r²SCAN", "program": "dft", "known_error": "On alloys and other crystals with few anions or none in our tests, it missed measured formation enthalpies by 0.05 eV per atom and volumes by 1.5% on average. Its competing phases and elements may have used any of our builds. Put on one zero, their energies agreed within 0.13 meV per atom in nine of ten, but about one magnetic run in fifty ended in another state."}, "notes": ["A learned potential took the relaxation's first steps, and DFT finished it. No distortion of lower symmetry was looked for, except any that an order of spins or orbitals brings, so the crystal may be unstable against one.", "The hull is built from a list of measured and predicted phases of these elements, in the same method. Most of those were relaxed by a learned potential and then loosely by DFT, which in a few left the potential's cell as it was.", "In our tests the cohesive energies of 22 transition metals missed by 0.4 eV per atom on average, and a compound carries its elements' errors in proportion.", "The states at the Fermi level are averaged over about 0.1 eV.", "The formation energy is relative to hcp Sc (ferromagnetic in r²SCAN, unlike the real metal; the moments lower that metal by about 40 meV per Sc atom), fcc Cu and fcc Ag."], "values": {"formation_energy_eV_per_atom": -0.24, "energy_above_hull_meV_per_atom": 27, "cohesive_energy_eV_per_atom": 3.95, "band_gap_eV": 0.0, "states_at_fermi_level_per_eV_per_atom": 0.66, "unenhanced_sommerfeld_coefficient_mJ_per_K2_per_mol_of_atoms": 1.56, "density_g_per_cm3": 5.86, "volume_Å3_per_atom": 18.52, "magnetic_order": "none", "dimensions_of_bonding": 3, "is_polar": false, "nearest_neighbours_Å": {"Sc–Ag": 2.89, "Sc–Cu": 2.89}, "neighbours": {"Sc": "4 Cu at 2.89 Å, 4 Ag at 2.89 Å and 6 Sc (4 at 3.33 and 2 at 3.34 Å)", "Cu": "8 Sc at 2.89 Å, 4 Ag at 3.33 Å and 2 Cu at 3.34 Å", "Ag": "8 Sc at 2.89 Å, 4 Cu at 3.33 Å and 2 Ag at 3.34 Å"}, "lowest_mixture_of_other_formulas": [{"formula": "ScAg", "space_group": "Pm-3m", "share_of_atoms": 0.5, "formation_energy_eV_per_atom": -0.266, "structure_is_from": "the Materials Project"}, {"formula": "ScCu", "space_group": "Pm-3m", "share_of_atoms": 0.5, "formation_energy_eV_per_atom": -0.27, "structure_is_from": "the Materials Project"}], "energy_above_that_mixture_meV_per_atom": 27}, "structure": {"cell": {"a": 4.71, "c": 3.34}, "sites": [["Sc", "2e", 0, 0.5, 0.5], ["Cu", "1a", 0, 0, 0], ["Ag", "1c", 0.5, 0.5, 0]], "relaxed_in": "r²SCAN", "before_relaxation": {"source": "a calculated one from the Alexandria database", "space_group": "P4/mmm", "cell": {"a": 4.764, "c": 3.335}, "sites": [["Sc", "2e", 0, 0.5, 0.5], ["Cu", "1a", 0, 0, 0], ["Ag", "1c", 0.5, 0.5, 0]]}}, "notes_on_the_results": {"notes": ["Another structure of this formula, one from Alexandria in space group P4/mmm too but with its atoms arranged differently, lies 26 meV per atom below the crystal. That structure has a formation energy of −0.266 eV per atom and 18.4 Å³ per atom, and is listed with 4 atoms in its primitive cell. On its own mesh of k-points, that structure's gap is zero in r²SCAN.", "No lower state came from starting with parallel or opposed spins."]}, "run_times": {"relaxation_and_ground_state": ["The learned potential PET-MAD, first guess at the structure, which DFT may not use (4 atoms): 14 s on 4 vCPUs (AMD EPYC).", "r²SCAN single point, 10 runs: from 7 s (4 atoms, 175 k-points, spin-polarised) to 19 s (8 atoms, 216 k-points, spin-polarised, light settings) on 4 vCPUs, summing to 1.9 min.", "r²SCAN relaxation (4 atoms, 504 k-points, 4 steps): 17 s on 4 vCPUs (Intel Xeon).", "r²SCAN relaxation (4 atoms, 2,744 k-points, 6 steps): 9 s on 16 vCPUs (AMD EPYC).", "r²SCAN single point with band energies (4 atoms, 588 k-points, bands at 265 k-points): 8 s on 4 vCPUs (Intel Xeon).", "Together these used 13 vCPU-minutes."]}}